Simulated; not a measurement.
{"formula": "VRuIr2", "space_group": "Ama2", "property": "Mössbauer parameters", "of": {"nucleus": "99Ru"}, "method": {"name": "r²SCAN", "program": "dft", "known_error": "In our tests its isomer shifts missed 11 measured ones by 0.06 mm/s on average, of a range of 1.9."}, "notes": ["The parameters are for atoms at rest. Velocities are for the γ ray of 89.4 keV. The coupling is eQVzz, for the excited level's tabulated quadrupole moment Q of +231 mb (Stone, IAEA, INDC(NDS)-0833, 2021).", "The isomer shift is against Ru metal, from the density at the nucleus by a straight line that is fitted to the measured shifts of 11 sites. Four of those are complex ions, which we calculated in salts of our own choice. We haven't compared this nucleus's calculated couplings with measured ones.", "Spin–orbit coupling is left out, which can move the gradients at and beside Ir. In our tests it moved some heavy elements' by next to nothing, and Bi's in Bi₂Se₃ by over half."], "structure": {"cell": {"a": 4.296, "b": 9.37, "c": 5.427}, "sites": [["V", "4b", 0.25, 0.1654, 0], ["Ru", "4b", 0.25, 0.4169, 0.2556], ["Ir", "4b", 0.25, 0.1679, 0.5014], ["Ir", "4b", 0.25, 0.4166, 0.7485]], "relaxed_in": "r²SCAN", "starting_structure": "a calculated one from the Open Quantum Materials Database"}, "values": {"sites": {"Ru": {"isomer_shift_mm_per_s": -0.03, "quadrupole_coupling_mm_per_s": -0.19, "Vzz_1e21_V_per_m2": -2.5, "asymmetry": 0.42, "Vzz_axis": "along a"}}}, "ground_state": {"method": "r²SCAN", "program": "dft", "energy_above_hull_meV_per_atom": 0, "magnetic_order": "none"}, "notes_on_the_results": {"notes": ["By Löwdin's projections, Ru's d orbitals hold 7.27 electrons, and dxy + dx²−y² − (dxz + dyz)/2 − dz² is 0.00, with z along the axis of Vzz. These counts move charge from anions to cations, so they compare only between sites with like neighbours, and to about 0.03 electron. A positive imbalance makes Vzz more positive, but uneven p orbitals, which aren't counted, often outweigh it."]}, "run_times": {"this_property": ["r²SCAN single point with electric field gradients, 2 runs (8 atoms): 24 s (1,872 k-points) and 35 s (3,510 k-points) on 16 vCPUs (AMD EPYC).", "r²SCAN single point (8 atoms, 864 k-points): 55 s on 4 vCPUs (AMD EPYC).", "Together these used 19 vCPU-minutes."]}}